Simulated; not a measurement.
{"formula": "Ni2SiO4", "space_group": "Fd-3m", "property": "surface energy and band edges", "of": {"face": "(1 1 0)", "termination": "half a plane of NiO2, with NiSiO2 at 1.42 Å beneath it as cut"}, "method": {"name": "r²SCAN+U (U = 2.4 eV on Ni) on a slab, with HSE06 for the band edges that are marked so", "program": "dft", "known_error": "Magnets with a gap are untested, and on ten faces of other crystals ionisation energies were on average 0.8 eV too low in r²SCAN and 0.4 eV off in HSE06, and up to 1.7 and 1.1 too low. No slab in those tests had a U."}, "notes": ["The slab was started in the crystal's magnetic order, and no other was tried at the face.", "The band edges are the crystal's own, and leave out the face's states in the gap.", "The moments are sizes, for each element's outermost atoms, however deep those lie. Each is within a sphere whose radius is about 0.4 of its atom's shortest bond, so a change in that bond at the face changes the value by that alone.", "The cut leaves half of one plane on each side, and a face that ends in a whole plane can have very different values.", "The cut breaks 17.4 Ni–O (2.07 Å) and 4.4 Si–O (1.66 Å) bonds per nm², for the two new faces together.", "With a U, the d or f electrons at a face may have several states, and no other was sought.", "The slab is bare and stoichiometric. A learned potential (PET-OMat) chose its cut and starting positions, from which r²SCAN+U relaxed it, with its middle held. A reconstruction may have been missed.", "The remaining notes are on the crystal's structure and ground state.", "The measured crystal that matches it was made under high pressure, and may be only metastable at normal pressure.", "In our tests on oxides of divalent Mn or Ni, the gap in r²SCAN with a U was mostly too narrow, by up to 1.8 eV.", "r²SCAN+U can choose the wrong magnetic order, or give one to a crystal that really has none."], "caution": "Some of these results are doubtful; see the notes after them.", "values": {"surface_energy_J_per_m2": 2.24, "ionisation_energy_eV": 7.48, "electron_affinity_eV": 3.8, "ionisation_energy_hse06_eV": 8.18, "electron_affinity_hse06_eV": 3.25, "gap_at_face_eV": 2.32, "filled_surface_states_above_valence_top_eV": 0.97, "empty_surface_states_below_conduction_bottom_eV": 0.4, "tensile_surface_stress_averaged_over_directions_N_per_m": -0.7, "outer_atoms_move_out_from_slab_middle_A": {"O": -0.06, "Ni": -0.02}, "moment_within_spheres_of_topmost_atoms_μB": {"Ni": 1.61}, "their_moment_within_spheres_in_the_crystal_μB": {"Ni": 1.7}}, "structure": {"origin_choice": 2, "cell": {"a": 8.057}, "sites": [["Ni", "16c", 0, 0, 0], ["Si", "8b", 0.375, 0.375, 0.375], ["O", "32e", 0.2563, 0.2563, 0.2563]], "relaxed_in": "r²SCAN+U (U = 2.4 eV on Ni)", "starting_structure": "a measured one from the Crystallography Open Database", "slab": {"atoms": 84, "thickness_A": 17.1, "surface_cell": {"a": 5.7, "b": 8.06, "gamma": 90.0}}}, "ground_state": {"method": "r²SCAN+U", "program": "dft", "energy_above_hull_meV_per_atom": 0, "magnetic_order": "antiferromagnetic"}, "notes_on_the_results": {"notes": ["Those states suggest that broken Si–O bonds are left dangling, and a face that rebonds can have a far lower energy and other band edges."]}, "run_times": {"this_property": ["The learned potential PET-OMat, first guess at the structure, which DFT may not use (28 atoms): 13 s on 4 vCPUs (AMD EPYC).", "The learned potential PET-OMat, screening and relaxations of candidate slabs, 4 runs: from 87 s (at most 96 atoms, 1 face) to 8.1 min (at most 200 atoms, 4 faces) on 16 vCPUs, summing to 16 min.", "r²SCAN+U relaxation in a fixed cell, 6 runs (spin-polarised, cell with vacuum): from 4.1 min (56 atoms, 6 k-points, 6 steps) to 19 min (140 atoms, 6 k-points, 4 steps) on 16 vCPUs (AMD EPYC), summing to 58 min.", "r²SCAN+U single point, 8 runs (spin-polarised, cell with vacuum): from 68 s (56 atoms, 6 k-points) to 17 min (84 atoms, 12 k-points) on 16 vCPUs, summing to 53 min.", "r²SCAN+U single point, 3 runs (28 atoms, spin-polarised): from 2.3 min (48 k-points) to 3.7 min (72 k-points) on 4 vCPUs (AMD EPYC), summing to 9.2 min.", "r²SCAN+U single point (140 atoms, 12 k-points, spin-polarised, cell with vacuum): 28 min on 32 vCPUs (AMD EPYC).", "r²SCAN+U single point with band energies (84 atoms, 16 k-points, bands at 28 k-points, spin-polarised, cell with vacuum): 11 min on 16 vCPUs (AMD EPYC).", "r²SCAN+U single point with band energies (28 atoms, 32 k-points, bands at 1 k-point, spin-polarised): 1.7 min on 4 vCPUs (AMD EPYC).", "r²SCAN+U single point with band energies, 2 runs (12 k-points, bands at 22 k-points, spin-polarised, cell with vacuum): 5.5 min (84 atoms) and 49 min (140 atoms) on 32 vCPUs.", "HSE06 single point, 3 runs (spin-polarised): from 1.7 min (28 atoms, 32 k-points) to 36 min (56 atoms, 6 k-points, cell with vacuum) on 16 vCPUs (AMD EPYC), summing to 62 min.", "HSE06 single point (84 atoms, 6 k-points, spin-polarised, cell with vacuum): 43 min on 32 vCPUs (AMD EPYC).", "Together these used 121 vCPU-hours.", "These runs were for 3 cuts of its faces together."]}}